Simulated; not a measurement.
{"property": "migration barrier, by several methods", "host": "BN", "host_structure": "zinc-blende", "defect": "interstitial O", "charge": 0, "unpaired_electrons": 0, "definition": "The highest point of the lowest path that was found on which the guest can travel without end in at least one direction, counted from the defect's lowest form (a form is a relaxed local minimum), at a fixed charge and spin. As for diffusion in equilibrium, the path needn't pass through that form, though a guest that starts there has to get out of it first. The guest may take a host atom's site while that atom stays beside it (within 3.3 Å for the lowest form, unless the path has a lower one, and about 4.7 Å on the way, or 0.3 Å more in the larger cell). It leaves out the energy to form the defect, and any trapping at others. That path is r²SCAN's, for travel in all three dimensions. A rough first look in r²SCAN tried the charges +2, 0 and −2, and set aside +2, for which it had no lowest form that held its carriers. This one was taken as the lowest of the rest over part of the gap. It needn't be the stable one at a given Fermi level.", "in_every_method": "The structures are r²SCAN's, in fixed supercells on the host's r²SCAN lattice, and the other methods' values are at those. A method shares the doubts of those that it builds on. There is no zero-point, thermal or spin–orbit term, and the two functionals have no added dispersion term. The values are for supercells with no spin polarisation, and a state with opposite moments on two parts of the defect can be lower.", "check_against_measurements": "Only the two functionals were set against measurements of anything like this defect. The search can miss a lower form or path, which no later method would mend, and a measured barrier can include trapping or be along a harder direction.", "methods": [{"method": "r²SCAN", "program": "dft", "how": "Plane-wave PAW DFT, on the host's r²SCAN lattice, with the supercell fixed and all atoms free. Forms were relaxed from many starts and joined by climbing-image elastic bands, in r²SCAN at 420 eV, in 128 sites with one mean-value k-point. The search then went on from its low forms and hops in 432 sites with the Γ point. In all it took 106 relaxations and 90 bands in r²SCAN. r²SCAN's barrier is from single points on the deciding structures, at 520 eV with one mean-value k-point. Those runs were made earlier, and aren't among the times below.", "known_error": "It missed 10 loosely measured barriers of interstitials, most in nitrides, by 0.43 eV on average (at worst 1.15 too low).", "barrier_eV": 2.12}, {"method": "HSE06", "program": "dft", "how": "r²SCAN's value, plus the change from r²SCAN to HSE06 in self-consistent single points, in 128 sites at 520 eV with one mean-value k-point.", "known_error": "With its own structures it did about as well as r²SCAN on those.", "barrier_eV": 2.5}, {"method": "RPA+ on r²SCAN's orbitals", "program": "dft", "how": "r²SCAN's value, plus the change from r²SCAN to exact exchange with random-phase correlation and a local short-range correction, evaluated once on r²SCAN's orbitals. That is for the whole cell of 128 sites at 500 eV, without the cores' correlation, at the one k-point (½, ½, 0).", "known_error": "It wasn't checked on this sort of defect, and was no nearer than r²SCAN to other guests' measured barriers. Another k-point moved its change by up to 0.24 eV in a test with a small gap, and by 0.03 or less in four others.", "barrier_eV": 2.23, "each_run_with_its_scf": ["13.1 minutes on 32 vCPUs, with 21 GiB", "12.0 minutes on 32 vCPUs, with 21 GiB"]}, {"method": "RPA+ on HSE06's orbitals", "program": "dft", "how": "HSE06's value, plus the change from HSE06 to exact exchange with random-phase correlation and a local short-range correction, evaluated once on HSE06's orbitals. That is for the whole cell of 128 sites at 500 eV, without the cores' correlation, at the one k-point (½, ½, 0).", "known_error": "It wasn't checked on this sort of defect, and was no nearer than r²SCAN to other guests' measured barriers. Other k-points moved its change by up to 0.05 eV in five hops in Si and Ge.", "barrier_eV": 2.28, "each_run_with_its_scf": ["10.9 minutes on 32 vCPUs, with 27 GiB", "14.6 minutes on 32 vCPUs, with 27 GiB"]}, {"method": "CCSD(T) embedded in RPA+", "program": "dft", "how": "The value in RPA+ on HSE06's orbitals, plus the change when coupled cluster with singles, doubles and perturbative triples replaces it for 62 electrons on and around 1 O, 7 B and 7 N, in the same cell and at the same k-point. It keeps about 8 to 11 virtual natural orbitals for each occupied one, with an MP2 correction for more. The rest of the crystal stays in RPA+.", "known_error": "It wasn't checked on this sort of defect, and was no nearer than r²SCAN to other guests' measured barriers. A larger region or more virtual orbitals moved it by up to 0.03 eV in five simple closed-shell hops.", "barrier_eV": 2.3, "each_run_with_its_scf_and_rpa": ["42.5 minutes on 32 vCPUs, with 38 GiB", "42.1 minutes on 32 vCPUs, with 38 GiB"]}], "warnings_in_those_runs": {"correlation_precision": "With these settings, the correlated method runs partly below double precision."}, "structures": {"about": "r²SCAN's places in the smaller cell, in Å, of the atoms near the change, at the minimum and then at the saddle, where like atoms are paired by nearness. The saddle needn't lie beside the minimum, so the arrows needn't show a single hop, and an atom's periodic image may be nearer to the guest than the place that is shown. A star marks CCSD(T)'s region.", "unit_cell_ang": [[3.61, 0.0, 0.0], [0.0, 3.61, 0.0], [0.0, 0.0, 3.61]], "supercell_ang": [[0.0, 7.219, 7.219], [7.219, 0.0, 7.219], [7.219, 7.219, 0.0]], "atoms": ["O* 0.00 0.00 0.00 → 0.04 0.19 0.90", "B* 0.97 0.43 0.97 → 1.33 0.20 0.90", "N* 0.00 -1.31 0.00 → -0.16 -0.96 -0.26", "B* -0.97 0.43 -0.97 → -0.95 0.14 -0.96", "N* 0.01 1.19 1.86 → -0.16 1.35 2.06", "B* -0.94 -1.80 0.94 → -0.95 -1.66 0.84", "B* -0.92 2.06 0.92 → -0.94 2.06 0.96", "B* -0.89 0.20 2.70 → -0.94 0.25 2.76", "N* -1.86 1.19 -0.01 → -1.82 1.10 0.00", "N* -0.01 1.19 -1.86 → 0.00 1.08 -1.79", "N* 1.86 1.19 0.01 → 1.93 1.12 -0.02", "B* 0.94 -1.80 -0.94 → 0.90 -1.67 -0.96", "N* -1.77 -0.72 1.77 → -1.83 -0.70 1.80", "N* 1.77 -0.68 1.76 → 1.93 -0.72 1.82", "B* 0.92 2.06 -0.92 → 0.89 1.98 -0.88", "N -1.76 -0.68 -1.76 → -1.85 -0.72 -1.85", "N 1.77 -0.72 -1.77 → 1.82 -0.71 -1.81", "B 0.88 -1.61 2.69 → 0.89 -1.59 2.69", "B -2.70 0.20 0.89 → -2.71 0.20 0.90", "B 0.91 2.04 2.73 → 0.90 2.06 2.77", "N -0.01 -2.61 1.86 → 0.00 -2.50 1.78", "N 0.00 -0.71 3.60 → 0.00 -0.68 3.59", "N 0.00 2.93 0.00 → 0.00 2.89 0.02", "B 2.70 0.20 -0.89 → 2.76 0.18 -0.93", "B 0.89 0.20 -2.70 → 0.91 0.19 -2.70", "N -1.86 -2.61 0.01 → -1.85 -2.55 -0.01", "N 1.86 -2.61 -0.01 → 1.82 -2.52 -0.01", "N 0.01 -2.61 -1.86 → 0.00 -2.55 -1.85", "B -0.88 -1.61 -2.69 → -0.91 -1.62 -2.72", "B -2.69 -1.61 -0.88 → -2.74 -1.62 -0.91", "B 2.69 -1.61 0.88 → 2.76 -1.64 0.89", "B 2.70 0.20 2.70 → 2.76 0.21 2.74", "B 2.74 2.04 0.90 → 2.76 2.03 0.92"]}, "run_times": ["r²SCAN single point, in the DFT code, 2 runs (129 atoms): 7 s each on 16 vCPUs (AMD EPYC).", "HSE06 single point, in the DFT code, 2 runs (129 atoms): 24 s each on 16 vCPUs (AMD EPYC).", "RPA+ single point on r²SCAN's orbitals, in the DFT code, 2 runs (129 atoms): 719 to 786 s each on 32 vCPUs (AMD EPYC).", "RPA+ single point on HSE06's orbitals, in the DFT code, 2 runs (129 atoms): 654 to 875 s each on 32 vCPUs (AMD EPYC).", "CCSD(T) within RPA+ single point on HSE06's orbitals, in the DFT code, 2 runs (129 atoms): 2,528 to 2,553 s each on 32 vCPUs (AMD EPYC)."]}